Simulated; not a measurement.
{"formula": "Na7Ga2P5", "space_group": "P2_1/m", "property": "spin–orbit splittings at the band edges", "method": {"name": "r²SCAN with spin–orbit coupling", "program": "dft", "known_error": "In our tests on 11 semiconductors with no atom heavier than tellurium, r²SCAN's split-off energies were typically 5% under the measured ones (in Carrier and Wei, arXiv:cond-mat/0403409), while its gaps are usually too narrow, and its spin splittings have had only one test against measurement (Sakano et al., arXiv:1205.3005)."}, "notes": ["The bands, and so the gap, were made self-consistent with spin–orbit coupling, with no atom moved.", "The crystal has an inversion, which with time reversal keeps every level twofold, so no band's spins are split.", "Coordinates of k are in the reciprocal axes of the conventional cell.", "The remaining notes are on the crystal's structure and ground state.", "The gap in r²SCAN is typically 20 to 30% too narrow, by our tests."], "structure": {"cell": {"a": 7.017, "b": 12.292, "c": 7.437, "beta": 118.03}, "sites": [["Na", "2e", 0.0661, 0.25, 0.2593], ["Na", "2e", 0.2536, 0.25, 0.8467], ["Na", "2e", 0.6167, 0.25, 0.4072], ["Na", "4f", 0.3076, 0.5783, 0.8847], ["Na", "4f", 0.3922, 0.075, 0.5832], ["Ga", "4f", 0.0864, 0.5869, 0.1699], ["P", "2e", 0.7103, 0.25, 0.8307], ["P", "4f", 0.027, 0.5878, 0.4668], ["P", "4f", 0.2672, 0.0759, 0.1436]], "relaxed_in": "r²SCAN", "starting_structure": "a guess, made by putting other elements into another crystal's structure, and relaxing or resizing it with learned potentials"}, "values": {"r²SCAN_gap_without_the_coupling_eV": 1.11, "r²SCAN_gap_with_the_coupling_eV": 1.11, "valence_top_at": "near k = (0.46, 0, −0.42)", "conduction_bottom_at": "near k = (0.06, 0, −0.04)", "valence_spin_splitting_meV": 0, "valence_spin_splitting_coefficient_α_eV_Å": 0, "conduction_spin_splitting_meV": 0, "conduction_spin_splitting_coefficient_α_eV_Å": 0}, "ground_state": {"method": "r²SCAN", "program": "dft", "energy_above_hull_meV_per_atom": 0, "magnetic_order": "none"}, "notes_on_the_results": {"notes": ["Without the coupling, neither edge is a threefold level that lies clear of the other bands, so no split-off energy is given."]}, "run_times": {"this_property": ["r²SCAN+SOC single point with band energies (28 atoms, 18 k-points, with a search for the band edges over many further k-points): 38 s on 16 vCPUs (Intel Xeon)."]}}